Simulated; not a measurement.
{"material": "amorphous SiO₂/largely crystalline HfO₂ with an oxide layer of 75% Na and 25% In", "family": "dipole layers between amorphous silica and largely crystalline hafnia", "design": {"dopant": "In", "codopant": "Na", "share": 75}, "added_cations_1e14_per_cm2": {"In": 1.81, "Na": 5.44}, "method": "Learned potentials made this structure. NEP89 quenched the two films, and PET-MAD relaxed them, and then, with every mass set to 25 u, melted the middle of the stack at 5000 K, held it at 3200 K for 4.5 ps, cooled it to 1400 K in 9 ps and then to 100 K, and relaxed it. r²SCAN at 500 eV (PAW, Γ point, dipole correction) then relaxed it for up to 12 steps, towards 0.12 eV/Å. Atoms tagged 0 stayed where the potentials put them, and those tagged 2 moved as one body. The undoped stacks' and crystalline oxides' values were calculated beforehand in the DFT code, with the same PAW files. A threshold shift is the vacuum step of a blank, which is the same stack with a layer of HfO₂, less this stack's.", "check_against_measurements": "This method missed its check: for six elements, differences between mean shifts were 0.32 V off, where 0.25 was allowed and predicting no change gives 0.44. That supports a large change's direction, and not its size. The other quantities are unchecked. No measured shift was compared for In. No measured shift was compared for Na.", "limits": "There is no silicon channel, gate metal or fixed charge, and the layer was put at the interface by hand. The potentials have no explicit long-range electrostatics. PET-MAD's energies favour large dipoles more than r²SCAN's do, so it probably exaggerates differences between layers. The slab's free faces can set its gap. The melt's height is fixed by an assumed volume for each oxide, which the added thickness mostly repeats.", "note": "This is one small glass. Its step scatters from glass to glass by 0.6 to 1.2 V, depending on the layer, so only the mean of many is a prediction. A state's shares are as the DFT code divides it among the atoms, and another division would give other shares.", "zero_of_the_shifts": "The blank only adds HfO₂ to HfO₂, which should shift nothing, yet its vacuum step lies 0.26 ± 0.05 V from that of the stack with no layer, for an unknown cause. So the zero of these shifts is unsure by about that much, and those from the blank were mostly more negative than the measured ones.", "threshold_shift_of_all_cells_V": {"mean": -1.382, "standard_error": 0.087, "cells": 126, "mean_from_the_stack_with_no_layer": -1.115}, "r2SCAN": {"vacuum_step_hafnia_less_silica_eV": -0.638, "slab_gap_eV": 3.64, "highest_filled_state_shares": {"O": 0.93, "Si": 0.0, "Hf": 0.03, "Na": 0.02, "In": 0.02}, "lowest_empty_state_shares": {"O": 0.56, "Si": 0.05, "Hf": 0.03, "Na": 0.11, "In": 0.26}, "threshold_shift_V": -0.784, "largest_force_left_eV_per_angstrom": 0.179, "dopants": {"In": {"effective_coordination_number": 4.42, "oxygen_bond_angstrom": 2.106, "share_of_its_oxygens_on_Si": 0.57, "share_of_its_oxygens_on_Hf": 0.29}, "Na": {"effective_coordination_number": 4.58, "oxygen_bond_angstrom": 2.393, "share_of_its_oxygens_on_Si": 0.46, "share_of_its_oxygens_on_Hf": 0.62}}, "Si_O_Si_bridges": 44, "oxygens_on_one_Si": 8, "O_O_bonds": 0}, "structure_from_the_learned_potentials": {"cell_angstrom": [10.5, 10.5, 29.0], "elements": "O O Si O O O O O O Si Si O Si Si Si O O O Si O O O Si O O O Si Si O O Si O O O Si O Si O O Si O O O O O Si O Si O Si Si O O Si Si Si O O O O O Si O O O O Si Si O O O O Hf Hf O Hf O O Hf O Hf O O Hf Hf O Hf O Hf O O O O O O Hf O O O O O Hf O Hf O O Hf Hf O O Hf O O O O O O O O O Hf O O O O Hf O O Hf Hf Hf O O Hf O Hf Hf O O O O O Hf O O Na O Na O Na O Na O O Na Na In In", "tags": "10000100011111010100010000011110100100011101110110011100100100010010101011121212111122212122221111112211112121212221212212112212111122222222112211111111111111", "positions_angstrom": [[5.212, 4.234, 10.357], [2.27, 1.735, 8.622], [4.449, 5.534, 6.425], [8.019, 7.15, 5.432], [8.524, 3.012, 6.656], [9.741, 5.746, 10.393], [5.318, 6.712, 5.684], [0.569, 9.319, 8.872], [6.514, 10.289, 7.922], [2.984, 0.841, 9.783], [1.634, 7.26, 12.578], [5.844, 8.567, 9.991], [1.66, 0.523, 14.955], [2.788, 10.033, 12.298], [6.81, 8.898, 8.74], [6.781, 3.154, 19.034], [5.598, 1.404, 6.059], [8.335, 9.044, 9.365], [6.651, 0.181, 6.324], [6.735, 7.722, 7.63], [9.37, 0.597, 8.076], [2.736, 0.457, 13.639], [8.494, 4.187, 7.769], [1.124, 5.967, 8.548], [9.398, 8.479, 7.123], [2.342, 7.92, 7.401], [1.857, 1.486, 7.034], [9.816, 4.07, 10.317], [4.176, 1.765, 10.526], [2.85, 6.679, 13.459], [7.576, 3.371, 12.394], [7.057, 4.287, 8.47], [5.133, 5.806, 14.247], [2.818, 5.676, 6.331], [5.484, 4.293, 8.814], [3.3, 6.828, 16.01], [4.62, 2.615, 6.557], [8.17, 0.663, 5.887], [8.886, 5.684, 7.353], [5.476, 8.317, 11.582], [1.707, 8.865, 12.464], [6.777, 8.536, 12.488], [1.88, 10.378, 6.802], [5.068, 6.685, 11.75], [0.949, 4.117, 10.531], [0.903, 5.737, 10.118], [4.791, 5.529, 8.02], [4.001, 6.994, 14.585], [6.396, 2.38, 11.83], [1.972, 9.331, 8.036], [1.638, 6.504, 7.081], [8.803, 3.396, 11.337], [1.218, 9.474, 15.255], [5.318, 5.364, 12.684], [9.27, 1.555, 6.752], [6.573, 7.714, 6.01], [0.19, 7.0, 13.196], [0.367, 1.914, 6.476], [4.869, 4.063, 5.825], [4.442, 3.912, 12.57], [4.868, 2.918, 8.159], [9.285, 6.987, 6.471], [3.149, 9.836, 9.028], [6.913, 4.882, 12.538], [9.59, 3.572, 8.797], [6.321, 9.27, 5.538], [4.952, 2.94, 11.312], [9.541, 9.507, 8.379], [2.164, 0.469, 11.113], [3.066, 2.214, 6.237], [1.788, 6.662, 11.055], [0.346, 6.641, 6.079], [2.959, 1.508, 18.146], [8.312, 4.565, 19.432], [9.984, 0.455, 19.965], [3.031, 0.631, 22.031], [8.299, 0.509, 17.89], [8.281, 9.722, 21.552], [6.327, 6.872, 18.146], [6.53, 7.317, 23.565], [10.095, 1.658, 18.179], [1.337, 2.738, 17.906], [10.076, 5.594, 19.937], [4.825, 4.088, 19.362], [10.03, 5.878, 22.042], [3.027, 4.504, 23.516], [8.284, 3.214, 23.138], [1.842, 8.051, 18.347], [4.782, 8.465, 23.136], [6.762, 8.414, 19.434], [1.282, 6.994, 21.75], [4.779, 1.749, 21.745], [4.781, 6.996, 21.747], [3.029, 9.754, 23.499], [6.742, 1.627, 15.9], [8.289, 9.716, 19.463], [3.06, 2.99, 19.663], [8.481, 7.239, 14.632], [6.474, 0.459, 19.855], [9.784, 8.527, 19.104], [10.029, 7.316, 23.565], [3.031, 5.877, 22.042], [4.448, 7.867, 18.605], [1.268, 4.218, 19.41], [4.221, 9.364, 11.872], [6.487, 5.573, 19.962], [6.53, 5.881, 22.039], [4.928, 9.548, 19.474], [10.035, 2.064, 23.558], [4.798, 0.154, 17.806], [8.281, 8.468, 23.137], [4.856, 5.404, 17.861], [8.286, 4.473, 21.559], [1.285, 1.748, 21.74], [1.276, 9.72, 21.552], [9.849, 3.158, 19.445], [6.533, 9.76, 23.508], [3.054, 0.102, 19.801], [4.786, 9.721, 21.553], [10.036, 4.506, 23.516], [1.05, 9.44, 19.426], [3.031, 2.061, 23.565], [4.636, 2.677, 17.742], [2.73, 1.137, 16.05], [4.776, 4.47, 21.559], [4.78, 3.213, 23.14], [9.3, 2.667, 16.638], [6.531, 4.507, 23.51], [2.996, 6.502, 17.962], [6.371, 1.527, 17.841], [8.65, 1.523, 15.146], [3.024, 5.548, 19.857], [8.279, 6.997, 21.748], [10.033, 0.629, 22.032], [6.531, 2.067, 23.561], [1.281, 8.464, 23.136], [6.531, 0.631, 22.033], [3.033, 7.314, 23.568], [10.03, 9.758, 23.507], [8.282, 1.748, 21.745], [8.505, 10.065, 14.664], [0.325, 1.43, 14.775], [1.284, 3.213, 23.138], [1.281, 4.469, 21.557], [8.036, 5.711, 17.823], [3.58, 9.233, 16.323], [8.172, 2.907, 13.791], [0.866, 3.654, 15.932], [4.702, 8.429, 14.468], [10.159, 6.765, 17.925], [1.387, 5.301, 17.73], [7.7, 5.344, 15.503], [6.524, 7.929, 16.576], [1.124, 0.273, 17.979], [8.542, 6.872, 12.228], [4.584, 2.075, 15.029], [10.037, 8.541, 14.539], [6.858, 8.567, 14.629]]}, "structure_after_r2SCAN": {"cell_angstrom": [10.5, 10.5, 29.0], "elements": "O O Si O O O O O O Si Si O Si Si Si O O O Si O O O Si O O O Si Si O O Si O O O Si O Si O O Si O O O O O Si O Si O Si Si O O Si Si Si O O O O O Si O O O O Si Si O O O O Hf Hf O Hf O O Hf O Hf O O Hf Hf O Hf O Hf O O O O O O Hf O O O O O Hf O Hf O O Hf Hf O O Hf O O O O O O O O O Hf O O O O Hf O O Hf Hf Hf O O Hf O Hf Hf O O O O O Hf O O Na O Na O Na O Na O O Na Na In In", "tags": "10000100011111010100010000011110100100011101110110011100100100010010101011121212111122212122221111112211112121212221212212112212111122222222112211111111111111", "positions_angstrom": [[5.226, 4.192, 10.349], [2.27, 1.735, 8.622], [4.449, 5.534, 6.425], [8.019, 7.15, 5.432], [8.524, 3.012, 6.656], [9.756, 5.682, 10.397], [5.318, 6.712, 5.684], [0.569, 9.319, 8.872], [6.514, 10.289, 7.922], [2.96, 0.828, 9.792], [1.575, 7.142, 12.547], [5.865, 8.551, 10.013], [1.481, 0.105, 14.949], [2.641, 9.859, 12.228], [6.81, 8.898, 8.74], [6.589, 2.486, 19.123], [5.598, 1.404, 6.059], [8.334, 9.047, 9.357], [6.651, 0.181, 6.324], [6.735, 7.722, 7.63], [9.37, 0.597, 8.076], [2.578, 0.143, 13.652], [8.494, 4.187, 7.769], [1.124, 5.967, 8.548], [9.398, 8.479, 7.123], [2.342, 7.92, 7.401], [1.857, 1.486, 7.034], [9.793, 4.008, 10.345], [4.142, 1.735, 10.52], [2.822, 6.753, 13.476], [7.528, 3.232, 12.438], [7.057, 4.287, 8.47], [5.086, 5.798, 14.206], [2.818, 5.676, 6.331], [5.484, 4.293, 8.814], [3.159, 6.391, 16.052], [4.62, 2.615, 6.557], [8.17, 0.663, 5.887], [8.886, 5.684, 7.353], [5.41, 8.209, 11.577], [1.504, 8.731, 12.236], [6.604, 8.414, 12.615], [1.88, 10.378, 6.802], [5.05, 6.565, 11.671], [0.932, 4.013, 10.503], [0.917, 5.635, 10.109], [4.791, 5.529, 8.02], [3.896, 6.868, 14.706], [6.353, 2.298, 11.783], [1.972, 9.331, 8.036], [1.638, 6.504, 7.081], [8.784, 3.352, 11.392], [1.086, 9.032, 15.176], [5.272, 5.288, 12.674], [9.27, 1.555, 6.752], [6.573, 7.714, 6.01], [0.148, 6.766, 13.132], [0.367, 1.914, 6.476], [4.869, 4.063, 5.825], [4.37, 3.878, 12.522], [4.868, 2.918, 8.159], [9.285, 6.987, 6.471], [3.149, 9.836, 9.028], [6.86, 4.742, 12.607], [9.59, 3.572, 8.797], [6.321, 9.27, 5.538], [4.92, 2.907, 11.304], [9.541, 9.507, 8.379], [2.128, 0.434, 11.109], [3.066, 2.214, 6.237], [1.852, 6.475, 11.068], [0.346, 6.641, 6.079], [2.755, 0.9, 18.255], [8.093, 3.889, 19.52], [9.795, -0.215, 20.045], [2.81, -0.066, 22.115], [8.077, -0.128, 18.017], [8.059, 9.025, 21.636], [6.118, 6.188, 18.21], [6.308, 6.62, 23.649], [9.885, 0.989, 18.263], [1.115, 2.088, 18.023], [9.873, 4.922, 20.012], [4.612, 3.436, 19.45], [9.809, 5.181, 22.126], [2.805, 3.807, 23.6], [8.063, 2.516, 23.222], [1.667, 7.426, 18.383], [4.561, 7.768, 23.22], [6.566, 7.771, 19.424], [1.061, 6.297, 21.834], [4.558, 1.052, 21.829], [4.56, 6.299, 21.831], [2.807, 9.058, 23.583], [6.586, 1.018, 15.964], [8.086, 9.056, 19.554], [2.832, 2.343, 19.772], [8.347, 6.84, 14.554], [6.252, -0.212, 19.942], [9.582, 7.874, 19.156], [9.808, 6.619, 23.649], [2.81, 5.18, 22.126], [4.254, 7.19, 18.701], [1.05, 3.588, 19.485], [4.095, 9.189, 11.868], [6.257, 4.906, 20.035], [6.308, 5.184, 22.123], [4.717, 8.895, 19.536], [9.813, 1.367, 23.643], [4.597, -0.507, 17.854], [8.06, 7.771, 23.221], [4.631, 4.733, 17.919], [8.064, 3.776, 21.643], [1.064, 1.051, 21.824], [1.055, 9.023, 21.636], [9.618, 2.488, 19.515], [6.312, 9.063, 23.592], [2.844, -0.556, 19.874], [4.565, 9.024, 21.637], [9.814, 3.809, 23.6], [0.842, 8.777, 19.499], [2.809, 1.364, 23.649], [4.44, 2.02, 17.902], [2.496, 0.603, 16.13], [4.555, 3.773, 21.644], [4.559, 2.516, 23.224], [9.122, 2.021, 16.714], [6.31, 3.81, 23.594], [2.815, 5.852, 17.992], [6.172, 0.881, 17.915], [8.457, 1.116, 15.124], [2.802, 4.903, 19.915], [8.058, 6.3, 21.832], [9.811, -0.068, 22.116], [6.309, 1.37, 23.645], [1.06, 7.767, 23.221], [6.309, -0.066, 22.118], [2.812, 6.617, 23.652], [9.809, 9.061, 23.591], [8.061, 1.051, 21.83], [8.348, 9.633, 14.787], [0.139, 0.984, 14.735], [1.062, 2.516, 23.222], [1.06, 3.772, 21.641], [7.834, 5.034, 17.911], [2.817, 8.66, 16.66], [8.04, 2.62, 13.816], [0.734, 3.033, 16.024], [4.548, 8.346, 14.814], [9.934, 6.084, 17.989], [1.208, 4.657, 17.774], [7.384, 5.093, 15.544], [6.387, 7.079, 16.544], [0.922, -0.402, 18.037], [8.454, 6.636, 12.221], [4.534, 0.334, 14.974], [9.871, 8.152, 14.544], [6.719, 8.14, 14.767]]}, "run_times": ["melt and quench of 2 cells with the learned potential PET-MAD, 64 runs (158 atoms): 2,750 to 7,012 s each on 4 vCPUs (AMD EPYC, Intel Xeon).", "r²SCAN relaxation, 126 runs (158 atoms): 117 to 786 s each on 16 vCPUs (AMD EPYC, Intel Xeon).", "HSE06 single point, 4 runs (158 atoms): 365 to 646 s each on 16 vCPUs (AMD EPYC)."]}